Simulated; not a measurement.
{"formula": "AcRhH6", "space_group": "R-3m", "property": "band gap under pressure", "method": {"name": "r²SCAN, from cells of slightly less and more volume with the shape and atoms relaxed, at 0 K", "program": "dft", "known_error": "In our tests of r²SCAN on nine mostly stiff crystals without moments, the gap's dE/d ln V was on average 1.0 eV from the measured one and its dE/dP 7 meV per GPa, though a soft crystal's error per GPa can be many times that."}, "notes": ["The slopes leave out spin–orbit coupling, which can change them.", "The remaining notes are on the crystal's structure and ground state.", "The gap in r²SCAN is typically 20 to 30% too narrow, by our tests."], "caution": "Some of these results are doubtful; see the notes after them.", "values": {"gap_slope_with_pressure_meV_per_GPa": -2.1, "gap_slope_with_log_volume_eV": 0.13, "least_direct_gap_slope_with_log_volume_eV": 2.37, "hydrostatic_bulk_modulus_GPa": 64.3}, "structure": {"cell": {"a": 4.805, "c": 12.141}, "sites": [["Ac", "3a", 0, 0, 0], ["Rh", "3b", 0, 0, 0.5], ["H", "18h", 0.1678, 0.8322, 0.2403]], "relaxed_in": "r²SCAN", "starting_structure": "a calculated one from the Alexandria database"}, "ground_state": {"method": "r²SCAN", "program": "dft", "energy_above_hull_meV_per_atom": 0, "band_gap_eV": 2.69, "band_gap_with_spin_orbit_eV": 2.62, "magnetic_order": "none"}, "notes_on_the_results": {"notes": ["With 2% less and more volume (steps of 0.02 in ln V), and the shape and atoms relaxed, the pressure changes by +1.33 and −1.24 GPa, which is a bulk modulus of 64.3 GPa. Each 1% of volume changes a by 0.29% and c by 0.42%.", "The r²SCAN gap changes by −3 meV when squeezed and by +2 meV when stretched, so dE/d ln V is 0.13 eV and dE/dP is −2.1 meV per GPa.", "The least direct gap changes by −49 meV when squeezed and by +46 meV when stretched, so its dE/d ln V is 2.37 eV and its dE/dP is −36.8 meV per GPa.", "A slope of under 1 eV in the volume is within the method's error, so even its sign is unsure."]}, "run_times": {"this_property": ["r²SCAN relaxation in a fixed cell, 5 runs (8 atoms, 8×8×8 k-mesh): from 11 s (1 step) to 34 s (3 steps) on 4 vCPUs (Intel Xeon), summing to 1.7 min.", "r²SCAN single point with band energies, 3 runs (8 atoms, 5×5×5 k-mesh, bands at 32 k-points): 5 to 7 s each on 4 vCPUs (Intel Xeon), summing to 17 s.", "Together these used 7.9 vCPU-minutes."]}}